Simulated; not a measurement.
{"formula": "Ta2PtTe6", "space_group": "C2/m", "property": "electric field gradients and quadrupole couplings", "method": {"name": "r²SCAN+rVV10", "program": "dft", "known_error": "These runs use's own PAW data, which differ from the ground state's."}, "notes": ["The gradients are for atoms at rest. Vzz is the tensor's principal value of largest size. A coupling is the size of eQVzz/h, for the isotope's tabulated quadrupole moment Q (Stone, IAEA, INDC(NDS)-0833, 2021). A site's number counts its element's sites in the structure's order.", "Spin–orbit coupling is left out, which can move the gradients at and beside Pt, Ta and Te. In our tests it moved some heavy elements' by next to nothing, and Bi's in Bi₂Se₃ by over half.", "We haven't compared a gradient at Pt with measurement, so the known error doesn't cover it."], "caution": "Some of these results are doubtful; see the notes after them.", "structure": {"cell": {"a": 17.14, "b": 3.7, "c": 8.071, "beta": 105.87}, "sites": [["Pt", "2a", 0, 0, 0], ["Ta", "4i", 0.3139, 0, 0.6198], ["Te", "4i", 0.1504, 0, 0.6065], ["Te", "4i", 0.1635, 0, 0.1037], ["Te", "4i", 0.4866, 0, 0.7554]], "relaxed_in": "r²SCAN+rVV10", "starting_structure": "a calculated one from the Alexandria database"}, "values": {"sites": {"Pt": {"Vzz_1e21_V_per_m2": -3.89, "asymmetry": 0.68, "Vzz_axis": "at 57° to its shortest bond (to Te)"}, "Ta": {"Vzz_1e21_V_per_m2": 13.0, "asymmetry": 0.95, "isotope": "181Ta", "quadrupole_coupling_size_MHz": 999, "highest_NQR_line_MHz": 193}, "Te1": {"Vzz_1e21_V_per_m2": 4.26, "asymmetry": 0.52}, "Te2": {"Vzz_1e21_V_per_m2": 24.6, "asymmetry": 0.85}, "Te3": {"Vzz_1e21_V_per_m2": -34.1, "asymmetry": 0.41}}}, "ground_state": {"method": "r²SCAN+rVV10", "program": "dft", "energy_above_hull_meV_per_atom": 31, "magnetic_order": "none"}, "notes_on_the_results": {"notes": ["By Löwdin's projections in the DFT code, Pt's d orbitals hold 8.91 electrons, and dxy + dx²−y² − (dxz + dyz)/2 − dz² is +0.03, with z along the axis of Vzz. These counts move charge from anions to cations, so they compare only between sites with like neighbours, and to about 0.03 electron. A positive imbalance makes Vzz more positive, but uneven p orbitals, which aren't counted, often outweigh it.", "The gradient at Pt is what is left of large parts that cancel.", "At Ta, Te1, Te2 and Te3, a coarser mesh of k-points may change the gradient by up to a quarter, or by 0.04 × 10²¹ V/m² where it is small.", "Where the asymmetry is near 1, Vzz's sign and axis say little."]}, "run_times": {"this_property": ["r²SCAN+rVV10 single point with electric field gradients (9 atoms, 1,728 k-points): 98 s on 16 vCPUs (Intel Xeon).", "r²SCAN+rVV10 single point with electric field gradients on a coarser k-mesh as a check (9 atoms, 864 k-points): 3.4 min on 4 vCPUs (Intel Xeon).", "r²SCAN+rVV10 single point (9 atoms, 405 k-points): 22 s on 16 vCPUs (AMD EPYC).", "Together these used 46 vCPU-minutes."]}}